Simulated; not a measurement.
{"formula": "YCuTe2", "space_group": "P3m1", "property": "point defect", "of": {"defect": "Cu on Y's site"}, "method": {"name": "DD-RSH-CAM supercell at one k-point, with the atoms held where r²SCAN+rVV10 left them after a search in PBEsol, and corrected for its size", "program": "VASP 6.6.1, with our DFT code for the band gap and the permittivities, and pydefect 0.10.1 for the correction"}, "notes": ["Charges from 0 to −4 were calculated, in a supercell of 48 atoms whose images lie 11.0 Å apart. There, at one mean-value k-point, away from Γ, VASP relaxed 17 defect structures with PBEsol, and then, with r²SCAN+rVV10, the best at each charge that the defect held. A relaxation stops, often at its first step in the second functional, once it is predicted to gain under 4 meV more in the first or 8 meV in the second, and that gain is counted. One that runs out of steps may have up to 50 meV left. The size correction (after Kumagai and Oba) uses a static permittivity of 13.5 to 18.2 by axis.", "Where Cu has a partly filled d or f shell, its levels are less sure, since its structures and spins come from semilocal functionals, and a hybrid too can misplace such a shell.", "The remaining notes are on the crystal's structure and ground state.", "r²SCAN+rVV10 puts Cu's and Ag's filled d levels too high, so such a compound's gap is typically 0.6 to 1.1 eV too narrow, and can close.", "With spin–orbit coupling a gap in r²SCAN+rVV10 is usually too narrow, so it needn't be nearer the real one than the gap without."], "caution": "Some of these results are doubtful; see the notes after them.", "structure": {"cell": {"a": 4.323, "c": 6.856}, "sites": [["Y", "1a", 0, 0, 0], ["Cu", "1b", "1/3", "2/3", 0.3732], ["Te", "1b", "1/3", "2/3", 0.7523], ["Te", "1c", "2/3", "1/3", 0.2771]], "relaxed_in": "r²SCAN+rVV10", "starting_structure": "a calculated one from the Open Quantum Materials Database"}, "values": {"host_band_gap_eV": 1.2, "further_charges_may_be_stable": true}, "ground_state": {"method": "r²SCAN+rVV10", "program": "our DFT code", "energy_above_hull_meV_per_atom": 29, "magnetic_order": "none"}, "notes_on_the_results": {"notes": ["VASP then ran DD-RSH-CAM on two of the defect's structures and on the perfect cell, with the atoms held. Those are the states that were stable in r²SCAN or might become so, with any other spin that lay lowest in PBEsol but that neither of the two could hold, and the hybrid hasn't tested any other charge. The valence-band top is the perfect cell's highest level, moved by r²SCAN's step from its k-point to the true top, and the gap of 1.2 eV is DD-RSH-CAM's by our DFT code. These values leave out spin–orbit coupling, which narrows the ground state's gap by 0.23 eV. DD-RSH-CAM's share of exact exchange falls from 100% at short range to 9% at long range, which is the inverse of the crystal's electronic permittivity, and is half way between at 0.4 Å. In our tests DD-RSH-CAM gives Cu₂O its measured gap, but makes those of CuCl, CuBr and CuI 0.5 to 0.8 eV too wide.", "A carrier is widely spread in the hybrid. In so small a cell its exchange with itself and the size correction then make its level too deep, so that isn't settled. In our tests such acceptors came out 0.15 to 0.35 eV deeper than measured.", "As the Fermi level rises through the gap, the defect's charge goes from 0 to −1, then −2. (0/−1) isn't settled: at a charge of 0, a further hole may well be held like the one before it, but this method can't show by how much. (−1/−2) isn't settled, and came out 0.30 eV above the valence-band top and 0.90 eV below the conduction-band bottom. It isn't known whether the defect can turn positive.", "Counting from the valence-band top, the study from r²SCAN+rVV10's energies, in HSE06's gap of 1.1 eV, has (0/−1) shallow, about 0.021 eV from the valence-band top by a hydrogen-like model; (−1/−2) shallow, about 0.083 eV from the valence-band top by a hydrogen-like model.", "At a charge of −2, it has 3 Te at 2.51 to 2.59 Å and 2 Y at 2.99 Å, where Y had 6 Te at 3.02 to 3.14 Å and 3 Cu at 3.57 Å (of which 3 Cu are now 3.98 to 5.42 Å away and 3 Te are now 4.37 to 4.50 Å away), and lies 2.0 Å off the site. At a charge of −1, with one unpaired electron and 31% of the atoms' spin on five Te, it has 3 Te at 2.50 to 2.60 Å and 2 Y at 2.98 Å, where Y had 6 Te at 3.02 to 3.14 Å and 3 Cu at 3.57 Å (of which 3 Cu are now 4.02 to 5.48 Å away and 3 Te are now 4.47 to 4.54 Å away), and lies 2.0 Å off the site.", "At a charge of −1 a carrier has a wide orbital, which in so small a cell gains up to 0.16 eV too much by exchange with itself, so it may be bound that much less.", "At a charge of −2 and −1 it has moved so far that it is really an interstitial beside a vacancy. Only the nearest neighbours are listed, so longer bonds may be left out.", "The remaining notes are on the crystal's structure and ground state.", "Another structure of this formula, one from the Materials Project in space group P2/m, lies 7 meV per atom below the crystal."], "on_the_method": {"known_error": "This sort of defect wasn't checked systematically, but donors' levels deeper than 0.1 eV were 0.4 eV from measured ones on average, and anion vacancies' 0.2 eV."}}, "run_times": {"this_property": ["Our DFT code, r²SCAN DFPT permittivity and Born charges with their ground state (4 atoms, 196 k-points, 700-point k-mesh for the density and further k-points of its own for the field's response): 65 s on 4 vCPUs (AMD EPYC).", "Our DFT code, RPA@r²SCAN dielectric matrix at one q-point with its ground state (4 atoms, 9 k-points, 996 empty bands, 150 eV screening cutoff): 17 s on 16 vCPUs (AMD EPYC).", "Our DFT code, DD-RSH-CAM single point, 2 runs (4 atoms, 196 k-points): 31 s each on 16 vCPUs (AMD EPYC).", "Our DFT code, DD-RSH-CAM's screened stand-in single point with band energies (4 atoms, 196 k-points, bands at 3 k-points): 49 s on 16 vCPUs (AMD EPYC).", "Our DFT code, r²SCAN single point, 2 runs (4 atoms): 6 s (108 k-points) and 9 s (450 k-points) on 4 vCPUs (AMD EPYC).", "Our DFT code, r²SCAN single point with band energies, 3 runs (4 atoms, 243 k-points): from 10 s (bands at 12 k-points) to 15 s (bands at 142 k-points) on 4 vCPUs (AMD EPYC), summing to 36 s.", "Our DFT code, HSE06 single point with band energies (4 atoms, 196 k-points, bands at 3 k-points): 43 s on 16 vCPUs (AMD EPYC).", "Our DFT code, HSE06 single point (4 atoms, 196 k-points): 27 s on 16 vCPUs (AMD EPYC).", "Our DFT code, r²SCAN single point with band energies (4 atoms, 240 k-points, bands at 4 k-points): 5 s on 4 vCPUs (AMD EPYC).", "Our DFT code, r²SCAN DFPT Γ-point phonons, permittivity and Born charges with their ground state (4 atoms, 196 k-points, 700-point k-mesh for the density and further k-points of its own for the field's response): 81 s on 4 vCPUs (AMD EPYC).", "pydefect, finite-size charge corrections, 17 runs: 2 to 3 s each on 4 vCPUs (Intel Xeon), summing to 35 s.", "Its runs, timed or not, include those on the perfect crystal, and the semilocal search for the defect's structures."]}}